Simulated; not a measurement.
{"material": "GaN with Be on 2.08% of the cation sites and O on 2.08% of the anion sites, stress-free", "wanted": "its permittivity, stiffness and piezoelectric constants", "series": ["Wurtzites with 1 Be on cation sites and 1 O on anion sites, in a cell of 48 formula units, stress-free: the host changes", "GaN with 1 X on cation sites and 1 O on anion sites, in a cell of 48 formula units, stress-free: the element X changes", "GaN with n Be on cation sites and n O on anion sites, in a cell of 48 formula units, stress-free: the number n changes"], "method": "Plane-wave PAW DFT in our DFT code, at 0 K, in a neutral periodic cell of 48 formula units, Ga47BeN47O, with a smooth cutoff centred at 570 eV (510 in HSE06). Structures were searched with the learned potential PET-MAD, and relaxed on the forces of r²SCAN+rVV10. The cations are in one fixed quasi-random arrangement. Vacancies and guest anions are on the lowest sites that a search of the stress-free phase found. The cell's a and c are relaxed, and it keeps its hexagonal shape. Values in r²SCAN, PBEsol, LDA and HSE06 are each relaxed again in that functional, on its own lattice. Gaps are between the last filled and the first empty level on four k-points that include Γ, after a search for lower electronic states. Optical permittivities and Born charges are by perturbation theory, on k-points that our DFT code refines. The ions' harmonic response, the stiffness and the Berry phases are by finite differences on a shifted 2×2×2 k-mesh, and in HSE06 on those four points.", "definitions": "Permittivities are relative and at fixed strain, stiffnesses are at fixed field, and piezoelectric constants are the proper ones. All are those of one domain, with no part from moving walls, hopping defects or a change of phase. Axis 3 is c, from a cation to the anion that it bonds along c, and the tensors are averaged about it. d33f = e33/C33 and e31f = e31 − e33·C13/C33 are a clamped film's, kt² = e33²/(e33² + ε₀·ε33·C33), and the sound speed is the longitudinal one at open circuit. The effective polar frequency is that at which one vibration with all the Born charges' strength would give the ions' part of the permittivity. The shifts are means along axis 3, for a field or a strain along it, and linearity is tested only there. Coordinations are Hoppe's effective ones.", "known_errors": ["Mean errors of r²SCAN+rVV10 against measurements at room temperature, with marks that were set beforehand: undoped wurtzites' stiffness, 5% on 15 values (mark 10%); undoped wurtzites' piezoelectric constants, 17% on 6 values (mark 20%); undoped wurtzites' static permittivity, 8% on 5 values (mark 15%); d33 in wurtzite alloys other than AlScN, 57% on 4 values (mark 30%), which misses; their gain in d33, 37% on 6 changes with doping (mark 50%); wurtzites' optical permittivity, 12% on 11 values (mark 10%) and 37% on 5 changes with doping (mark 50%), which misses.", "For GaN alone, the sizes were off by these amounts: static permittivity +0 to +1% (2 values); stiffness −2 to +5% (5 values); optical permittivity +1% (1 value).", "Most alloys' measured values are films' or resonators', and laboratories differ by up to about half, so that error may not all be the method's. Strained films, GaN's piezoelectric constants and hosts other than AlN, GaN and ZnO weren't checked against measurements.", "Against denser k-meshes, in three alloys, the semilocal permittivities, stiffnesses and e33 moved by 0.2% at most, and the shears' e by under 2%.", "In 8 polar cells VASP, along our DFT code's patterns of shifts, differed on average by 12.6% in the ions' part of ε33, 1.2% in e33 and 0.3% in C33.", "In 12 nitride alloys, the standard deviation between two or three quasi-random arrangements was 0 to 8% in e33, 1 to 12% in d33f and 0 to 5% in ε33."], "phases": {"wurtzite": {"static_permittivity_33": {"r²SCAN+rVV10": 10.55, "r²SCAN": 10.62, "PBEsol": 11.23, "LDA": 10.75, "HSE06": 10.26}, "static_permittivity_11": {"r²SCAN+rVV10": 9.7, "r²SCAN": 9.72, "PBEsol": 10.33, "LDA": 9.95, "HSE06": 9.33}, "optical_permittivity_33": {"r²SCAN+rVV10": 5.48, "r²SCAN": 5.47, "PBEsol": 5.96, "LDA": 5.76, "HSE06": 5.16}, "optical_permittivity_11": {"r²SCAN+rVV10": 5.33, "r²SCAN": 5.32, "PBEsol": 5.79, "LDA": 5.6, "HSE06": 5.03}, "e33_C_per_m2": {"r²SCAN+rVV10": 0.82, "r²SCAN": 0.75, "PBEsol": 0.77, "LDA": 0.84, "HSE06": 0.8}, "e31_C_per_m2": {"r²SCAN+rVV10": -0.38, "r²SCAN": -0.35, "PBEsol": -0.36, "LDA": -0.4, "HSE06": -0.37}, "e15_C_per_m2": {"r²SCAN+rVV10": -0.27, "r²SCAN": -0.25, "PBEsol": -0.24, "LDA": -0.27, "HSE06": -0.27}, "d33_pm_per_V": {"r²SCAN+rVV10": 2.7, "r²SCAN": 2.5, "PBEsol": 2.7, "LDA": 2.7, "HSE06": 2.6}, "d31_pm_per_V": {"r²SCAN+rVV10": -1.3, "r²SCAN": -1.2, "PBEsol": -1.3, "LDA": -1.4, "HSE06": -1.3}, "d15_pm_per_V": {"r²SCAN+rVV10": -2.8, "r²SCAN": -2.6, "PBEsol": -2.7, "LDA": -2.8, "HSE06": -2.7}, "d33f_pm_per_V": {"r²SCAN+rVV10": 2.04, "r²SCAN": 1.9, "PBEsol": 2.04, "LDA": 2.06, "HSE06": 2.0}, "e31f_C_per_m2": {"r²SCAN+rVV10": -0.58, "r²SCAN": -0.53, "PBEsol": -0.55, "LDA": -0.6, "HSE06": -0.56}, "thickness_coupling_kt2_percent": {"r²SCAN+rVV10": 1.8, "r²SCAN": 1.5, "PBEsol": 1.6, "LDA": 1.8, "HSE06": 1.7}, "C33_GPa": {"r²SCAN+rVV10": 401, "r²SCAN": 397, "PBEsol": 379, "LDA": 406, "HSE06": 399}, "C11_GPa": {"r²SCAN+rVV10": 355, "r²SCAN": 352, "PBEsol": 334, "LDA": 356, "HSE06": 358}, "C12_GPa": {"r²SCAN+rVV10": 131, "r²SCAN": 127, "PBEsol": 123, "LDA": 133, "HSE06": 129}, "C13_GPa": {"r²SCAN+rVV10": 96, "r²SCAN": 93, "PBEsol": 91, "LDA": 98, "HSE06": 95}, "C44_GPa": {"r²SCAN+rVV10": 96, "r²SCAN": 96, "PBEsol": 90, "LDA": 95, "HSE06": 99}, "sound_speed_along_c_km_per_s": {"r²SCAN+rVV10": 8.19, "r²SCAN": 8.16, "PBEsol": 7.97, "LDA": 8.15, "HSE06": 8.18}, "gap_eV": {"r²SCAN+rVV10": 2.39, "r²SCAN": 2.39, "PBEsol": 1.91, "LDA": 2.13, "HSE06": 3.26}, "lattice_constants_A": {"r²SCAN+rVV10": [3.172, 5.161], "r²SCAN": [3.179, 5.171], "PBEsol": [3.177, 5.173], "LDA": [3.147, 5.127], "HSE06": [3.18, 5.164]}, "what_explains_them_in_r²SCAN+rVV10": {"c_over_a": 1.627, "mean_u": 0.3764, "least_and_most_buckling_of_a_column_A": [0.62, 0.75], "volume_per_cation_site_A3": 22.48, "density_g_per_cm3": 6.094, "by_element": {"Ga": {"coordination": 4.0, "bond_A": 1.942, "bader_charge_e": 1.67, "born_charge_11_33_e": [2.63, 2.76], "shift_against_N_pm_per_MV_per_cm": 0.23, "shift_against_N_pm_per_percent_of_strain": 0.84}, "Be": {"coordination": 3.1, "bond_A": 1.737, "bader_charge_e": 1.74, "born_charge_11_33_e": [1.8, 2.03], "shift_against_N_pm_per_MV_per_cm": 0.29, "shift_against_N_pm_per_percent_of_strain": 0.81}, "N": {"coordination": 4.0, "bond_A": 1.937, "bader_charge_e": -1.68, "born_charge_11_33_e": [-2.62, -2.75]}, "O": {"coordination": 3.5, "bond_A": 1.981, "bader_charge_e": -1.37, "born_charge_11_33_e": [-2.46, -2.75], "shift_against_N_pm_per_MV_per_cm": -0.16, "shift_against_N_pm_per_percent_of_strain": -0.69}}, "largest_shear_stress_that_the_held_shape_leaves_GPa": 0.3, "vacancies'_and_guest_anions'_sites": [{"what": "O", "bonded_sites": ["Be", "Ga", "Ga", "Ga"], "nearest_dopant_A": 1.9}], "effective_polar_frequency_11_33_per_cm": [545, 531], "ions'_part_of_the_permittivity_33": {"linear": 5.07, "between fields of ±1 MV/cm": 5.07}, "with_the_ions_clamped": {"e33_C_per_m2": -0.86, "C33_GPa": 466}, "ions'_part_of_e33_C_per_m2": {"linear": 1.68, "between strains of ±0.5%": 1.68}}}}, "changes": {"from": "GaN, stress-free", "the wurtzite phase's static permittivity along c": {"r²SCAN+rVV10": 0.01, "r²SCAN": -0.01, "PBEsol": 0.04, "LDA": 0.05, "HSE06": -0.02, "methods_agree_on_the_sign": "too close to tell"}, "the wurtzite phase's e33, in C/m²": {"r²SCAN+rVV10": 0.03, "r²SCAN": 0.02, "PBEsol": 0.02, "LDA": 0.03, "HSE06": 0.03, "methods_agree_on_the_sign": "yes"}, "the wurtzite phase's d33 with its plane clamped, in pm/V": {"r²SCAN+rVV10": 0.08, "r²SCAN": 0.08, "PBEsol": 0.08, "LDA": 0.08, "HSE06": 0.08, "methods_agree_on_the_sign": "yes"}, "the wurtzite phase's thickness coupling kt², in %": {"r²SCAN+rVV10": 0.2, "r²SCAN": 0.1, "PBEsol": 0.1, "LDA": 0.1, "HSE06": 0.1, "methods_agree_on_the_sign": "too close to tell"}, "the wurtzite phase's C33, in GPa": {"r²SCAN+rVV10": -3, "r²SCAN": -2, "PBEsol": -3, "LDA": -3, "HSE06": -2, "methods_agree_on_the_sign": "yes"}}, "r²SCAN+rVV10_structure_of_the_wurtzite_phase": {"cell_A": [[9.515, 0.0, 0.0], [0.0, 10.987, 0.0], [0.0, 0.0, 10.322]], "fractional_positions": {"Ga": "0.0003 0.9996 0.9989; 0.1678 0.2491 0.0001; 0.0001 0.1669 0.2493; 0.1668 0.4155 0.2503; 0.9956 0.0014 0.5004; 0.1709 0.2452 0.5004; 0.0007 0.1668 0.7498; 0.1669 0.4160 0.7499; 0.0001 0.4996 0.9999; 0.1664 0.7508 0.9988; 0.9989 0.6661 0.2496; 0.1662 0.9167 0.2468; 0.0006 0.4985 0.5000; 0.1661 0.7470 0.5004; 0.9999 0.6671 0.7498; 0.1714 0.9192 0.7448; 0.3332 0.0000 0.9996; 0.4990 0.2492 0.0002; 0.3334 0.1638 0.2554; 0.4993 0.4156 0.2500; 0.4983 0.2473 0.4998; 0.3339 0.1641 0.7467; 0.4998 0.4162 0.7500; 0.3331 0.4999 0.9999; 0.4995 0.7512 0.0001; 0.3333 0.6665 0.2493; 0.4969 0.9180 0.2553; 0.3331 0.4996 0.5000; 0.4968 0.7551 0.5004; 0.3336 0.6669 0.7499; 0.4977 0.9182 0.7467; 0.6654 0.9997 0.0000; 0.8332 0.2499 0.9998; 0.6663 0.1664 0.2500; 0.8328 0.4166 0.2500; 0.6626 0.0000 0.4998; 0.8335 0.2500 0.5000; 0.6668 0.1667 0.7500; 0.8333 0.4169 0.7498; 0.6661 0.4999 0.0001; 0.8328 0.7497 0.9998; 0.6650 0.6669 0.2503; 0.8314 0.9162 0.2495; 0.6650 0.5003 0.5000; 0.8314 0.7493 0.5002; 0.6658 0.6669 0.7500; 0.8333 0.9165 0.7499", "Be": "0.3553 0.0111 0.5086", "N": "0.9993 0.9993 0.1890; 0.1680 0.2487 0.1892; 0.0011 0.1655 0.4378; 0.1673 0.4140 0.4389; 0.0009 0.9995 0.6868; 0.1670 0.2497 0.6886; 0.0001 0.1664 0.9385; 0.1666 0.4161 0.9386; 0.0001 0.4995 0.1886; 0.1658 0.7503 0.1889; 0.9993 0.6666 0.4382; 0.0004 0.5003 0.6884; 0.1666 0.7510 0.6869; 0.0000 0.6666 0.9383; 0.1672 0.9170 0.9353; 0.3314 0.9991 0.1883; 0.4985 0.2487 0.1891; 0.3347 0.1550 0.4434; 0.4989 0.4153 0.4385; 0.3351 0.0008 0.6754; 0.5005 0.2501 0.6884; 0.3334 0.1657 0.9366; 0.4996 0.4163 0.9387; 0.3329 0.4999 0.1885; 0.4990 0.7515 0.1892; 0.3321 0.6676 0.4378; 0.4889 0.9231 0.4434; 0.3332 0.5003 0.6884; 0.4996 0.7502 0.6886; 0.3329 0.6668 0.9385; 0.4991 0.9171 0.9365; 0.6645 0.9994 0.1890; 0.8332 0.2498 0.1883; 0.6675 0.1668 0.4383; 0.8329 0.4170 0.4385; 0.6674 0.0001 0.6884; 0.8339 0.2500 0.6885; 0.6665 0.1665 0.9387; 0.8331 0.4167 0.9384; 0.6658 0.4999 0.1888; 0.8325 0.7495 0.1883; 0.6635 0.6679 0.4388; 0.8318 0.9161 0.4381; 0.6664 0.5001 0.6885; 0.8330 0.7499 0.6885; 0.6659 0.6667 0.9387; 0.8331 0.9166 0.9386", "O": "0.1609 0.9142 0.4365"}}, "run_times": ["one phase's search with PET-MAD, and its r²SCAN+rVV10 relaxations in our DFT code, 2 runs (96 atoms): 347 to 466 s each on 8 vCPUs (AMD EPYC).", "r²SCAN+rVV10 relaxations and responses to fields and strains, for 1 phase, in our DFT code (96 atoms): 110 s on one H200.", "the phases relaxed again in r²SCAN, in our DFT code, with steps from PET-MAD (96 atoms): 63 s on 8 vCPUs (AMD EPYC).", "r²SCAN relaxations and responses to fields and strains, for 1 phase, in our DFT code (96 atoms): 70 s on one H200.", "the phases relaxed again in PBEsol, in our DFT code, with steps from PET-MAD (96 atoms): 22 s on 8 vCPUs (AMD EPYC).", "PBEsol relaxations and responses to fields and strains, for 1 phase, in our DFT code (96 atoms): 60 s on one H200.", "the phases relaxed again in LDA, in our DFT code, with steps from PET-MAD (96 atoms): 59 s on 8 vCPUs (AMD EPYC).", "LDA relaxations and responses to fields and strains, for 1 phase, in our DFT code (96 atoms): 51 s on one H200.", "HSE06 relaxations and responses to fields and strains, for 1 phase, in our DFT code (96 atoms): 192 s on one H200."]}